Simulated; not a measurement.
{"formula": "GaCr5Se8", "space_group": "C2/m", "property": "refractive index and optical absorption", "method": {"name": "r²SCAN by independent particles, moved to HSE06's gap, without excitons, local fields, phonons or spin–orbit coupling", "program": "dft", "known_error": "We have no test on magnets, and in our tests on 54 other crystals with direct gaps over 1.2 eV, it missed the refractive index measured below the gap by 3% on average."}, "notes": ["In a magnet one shift for all transitions is crude, and those within an ion's own shell, which colour many such crystals, are missing.", "HSE06 can open a false gap in a magnetic chalcogenide, pnictide or intermetallic compound of V, Cr, Fe, Co or Ni that is really a metal, or make a real gap far too wide: in one of our tests three times the measured one.", "The onsets share the error of HSE06's gap. In our tests on 44 magnetic insulators of 3d metals, HSE06 missed the measured gap, mostly an edge of absorption, by 0.7 eV on average, and was usually too wide.", "Coordinates of k are in the reciprocal axes of the conventional cell.", "The remaining notes are on the crystal's structure and ground state.", "r²SCAN can choose the wrong magnetic order, or give one to a crystal that really has none."], "caution": "The crystal's structure or ground state is in some doubt; see the notes after the results.", "values": {"refractive_index_at_long_wavelengths": 3.56, "electronic_permittivity": 12.7, "refractive_index_at_589_nm": 3.53, "refractive_index_at_589_nm_by_polarisation": {"at 13° from c": 3.1, "along b": 3.54, "at 29° from a": 3.9}, "birefringence_at_long_wavelengths": 0.232, "birefringence_at_589_nm": 0.799, "abbe_number": null, "onset_of_direct_absorption_at_1_per_μm_eV": 1.11, "onset_above_band_gap_eV": 0.27, "onset_of_direct_absorption_at_10_per_μm_eV": 1.29, "direct_absorption_at_589_nm_per_μm": 32, "efficiency_of_an_ideal_solar_cell_0.5_μm_thick_by_direct_absorption_percent": 23.2}, "structure": {"cell": {"a": 19.004, "b": 3.655, "c": 8.99, "beta": 105.99}, "sites": [["Ga", "2a", 0, 0, 0], ["Cr", "2d", 0, 0.5, 0.5], ["Cr", "4i", 0.1564, 0, 0.4683], ["Cr", "4i", 0.2043, 0, 0.8341], ["Se", "4i", 0.0769, 0, 0.6493], ["Se", "4i", 0.2628, 0, 0.3461], ["Se", "4i", 0.3305, 0, 0.0107], ["Se", "4i", 0.42, 0, 0.6868]], "relaxed_in": "r²SCAN", "starting_structure": "a guess, made by putting other elements into another crystal's structure, and relaxing or resizing it with learned potentials"}, "ground_state": {"method": "r²SCAN", "program": "dft", "energy_above_hull_meV_per_atom": 69, "magnetic_order": "ferromagnetic"}, "notes_on_the_results": {"notes": ["Every transition is moved up by 0.40 eV, which makes the least direct gap 0.95 eV, as in HSE06. The band gap in HSE06 is 0.83 eV, and without phonons nothing is absorbed between the two.", "The transition across r²SCAN's least direct gap, at a point near k = (0, 0.15, 0), is weak: its Kane energy 2|p|²/m is 0.20 eV, as a mean over polarisations. The first transition at that point whose mean Kane energy is 1 eV or more lies 1.69 eV higher.", "Some polarisation reaches 1 per μm at 0.98 eV, and at 1.27 eV all of them do, a spread of 0.29 eV. The first polarisation lies along b and the last perpendicular to the bc plane, 90° apart.", "Up to 8 eV, the mean ε₂, smoothed by 0.1 eV, has peaks of 10 at 1.9 eV and 11 at 3.7 eV.", "Light of 589 nm lies above the direct gap, so the index there is the real part of a complex one, which we haven't tested and which can change fast with the wavelength. The mean index doesn't rise from 656 nm to 486, where it is 3.71 and 3.28, so it has no Abbe number.", "Sunlight (AM1.5G) offers 52.7 mA/cm² above the band gap of 0.83 eV, of which a film 500 nm thick on a mirror, with no reflection at its front, absorbs 46.2 by direct transitions. With only the radiative loss of a perfect absorber with that gap, a film's efficiency would be 23.2%.", "The remaining notes are on the crystal's structure and ground state.", "Another structure of this formula, one from Alexandria in space group F-43m, lies 63 meV per atom below the crystal.", "The gap depends on the magnetic order: on the k-points of the final runs in r²SCAN, an order with opposed spins at +5.5 meV per Cr has a gap about 0.3 eV wider than the given order's.", "Without a U, the gap in r²SCAN of a compound with moments on an open d shell can be several times too narrow."]}, "run_times": {"this_property": ["HSE06 single point with band energies, 2 runs (14 atoms, 36 k-points, bands at 12 k-points, spin-polarised): 55 to 68 s each on 16 vCPUs (AMD EPYC).", "PBEsol+U single point, 6 runs (14 atoms, 10 k-points, spin-polarised): 13 to 21 s each on 4 vCPUs, summing to 1.7 min.", "PBEsol+U search for the lowest filling of the orbitals (14 atoms, 10 k-points, spin-polarised, light settings): 2.0 min on 4 vCPUs (Intel Xeon).", "r²SCAN single point with independent-particle optics (14 atoms, 150 k-points, 75-point k-mesh for the optics, 195 bands, k·p interpolation between the k-points, spin-polarised): 60 s on 16 vCPUs (AMD EPYC).", "r²SCAN single point with independent-particle optics (14 atoms, 150 k-points, 1 k-point for the optics, 46 empty bands, spin-polarised): 46 s on 16 vCPUs (AMD EPYC).", "Together these used 76 vCPU-minutes."]}}